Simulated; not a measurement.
{"material": "amorphous Hf₅₅Mg₄₀La₅ oxide", "nominal_atomic_percent": {"Hf": 21.36, "La": 1.94, "Mg": 15.53, "O": 61.17}, "how_its_cells_were_made": "The learned potential PET-MAD-S 1.6 cooled 6 melts of about 100 atoms (starting temperature 4300 to 4500 K) at 96 to 99 K/ps, with its pressure corrected to DFT's, to 45% of their starting temperature, and then to 300 K in a few ps. VASP, in r²SCAN+rVV10 without spin, then relaxed each glass's atoms and volume at 0 K. Springs kept the hot anions from pairing. So fast a quench leaves more disorder than a real glass has, and the composition may really crystallise or unmix.", "cell": "Number 2 of 6. One cell's values scatter about the glass's.", "atoms_in_the_cell": {"Hf": 21, "La": 2, "Mg": 16, "O": 61}, "structure": {"method": "A learned potential's quench, last relaxed in r²SCAN+rVV10 by our DFT code.", "cubic_cell_side_angstrom": 10.543, "positions_angstrom": {"Hf": [[4.17, 1.11, 9.8], [8.44, 4.55, 0.28], [5.7, 4.06, 5.42], [8.24, 6.4, 3.56], [0.33, 6.0, 5.63], [8.24, 10.14, 8.52], [3.75, 3.74, 2.53], [8.08, 0.83, 5.46], [0.95, 5.37, 2.37], [6.89, 7.21, 0.4], [1.77, 8.41, 2.95], [9.72, 8.81, 0.99], [4.31, 10.42, 3.6], [8.55, 5.64, 7.81], [6.62, 2.1, 2.37], [3.39, 6.48, 5.4], [1.32, 10.09, 9.15], [6.47, 8.5, 6.2], [3.2, 6.1, 10.34], [2.61, 9.35, 6.27], [7.12, 2.66, 8.21]], "La": [[1.94, 2.37, 5.17], [1.04, 3.33, 10.01]], "Mg": [[7.32, 9.31, 3.23], [3.95, 8.71, 0.75], [4.61, 8.83, 8.61], [4.75, 6.73, 2.65], [1.8, 0.87, 1.75], [3.08, 4.1, 7.46], [9.71, 0.81, 2.88], [6.73, 10.22, 0.56], [8.99, 3.6, 4.6], [1.03, 7.27, 8.5], [5.19, 3.94, 10.41], [10.07, 9.1, 5.49], [4.82, 1.21, 6.72], [5.64, 5.7, 8.22], [10.11, 2.72, 7.23], [9.1, 1.43, 0.31]], "O": [[1.49, 2.77, 7.73], [3.69, 8.36, 4.17], [10.27, 4.71, 0.93], [8.95, 10.09, 4.17], [4.75, 5.18, 1.28], [4.44, 8.21, 6.65], [9.18, 3.63, 8.94], [0.14, 1.94, 1.48], [4.34, 5.3, 3.96], [3.1, 9.82, 2.08], [10.07, 0.47, 9.44], [1.9, 7.42, 6.52], [8.58, 1.4, 7.42], [10.01, 1.95, 5.31], [9.64, 4.49, 6.34], [8.44, 6.31, 9.76], [8.05, 2.0, 3.71], [3.0, 7.16, 1.63], [0.87, 9.77, 7.26], [10.07, 6.81, 7.35], [4.76, 2.35, 0.87], [4.02, 2.96, 6.07], [4.68, 5.48, 6.54], [5.95, 0.24, 2.36], [7.83, 8.86, 10.12], [8.49, 10.53, 1.5], [6.77, 4.33, 9.51], [2.78, 8.26, 9.53], [0.17, 8.55, 9.78], [8.25, 7.91, 2.05], [3.34, 10.51, 8.1], [3.18, 1.63, 3.07], [5.41, 3.02, 3.57], [7.44, 5.63, 1.65], [7.1, 6.97, 7.37], [9.58, 7.34, 4.76], [0.52, 9.87, 2.05], [9.99, 5.04, 3.71], [7.84, 2.81, 1.03], [6.54, 2.14, 6.15], [6.79, 7.59, 4.35], [7.36, 1.05, 9.67], [6.23, 10.2, 4.87], [6.25, 9.87, 7.79], [4.98, 9.99, 10.28], [8.41, 9.48, 6.58], [4.01, 4.68, 9.1], [1.58, 5.63, 9.32], [2.38, 4.5, 1.03], [5.22, 7.08, 9.7], [1.99, 3.93, 3.43], [2.25, 1.04, 10.34], [1.33, 9.49, 4.66], [5.68, 8.19, 1.67], [5.15, 2.21, 8.49], [1.68, 6.6, 4.0], [7.37, 4.79, 4.41], [3.59, 0.37, 5.41], [6.99, 4.38, 7.07], [2.06, 4.94, 5.97], [0.32, 7.31, 1.9]]}}, "density": {"method": "The volume that VASP's r²SCAN+rVV10 gave after the learned potential's quench.", "known_error": "It was 4% from the measured density (root mean square) in 45 oxide glasses and dense films.", "g_per_cm3": 7.64}, "thermal_conductivity": {"method": "Calculated by the harmonic theory of Allen and Feldman, in r²SCAN+rVV10 without spin, by our plane-wave PAW DFT code. That relaxed the cell's atoms again at its volume, to 0.003 eV/Å, and found its force constants by perturbation theory, at 500 eV and Γ. They were interpolated to 4×4×4 wavevectors, with the long-ranged forces of the Born charges. A mode's diffusivity sums its couplings to the others by the heat flux, and we gave that sum's delta function a Gaussian's standard deviation of 1.2 meV, which is four spacings of the lower half of the modes. The modes have Bose–Einstein statistics, and the structure is frozen at every temperature. Anharmonicity, the long free paths of sound waves, any electrons' heat and a film's interfaces are left out.", "known_error": "It usually reads low, and it failed its check on films. For about 55 bulk oxide glasses at room temperature, it gave a median 0.8 of the measured value, and 0.65 to 1.1 for eight in ten. About a quarter of those were measured as diffusivities, which we multiplied by our own heat capacities. For 19 oxide and nitride films the median was 0.8 too, but that range was 0.5 to 1.6, and it predicted the changes between one laboratory's films no better than assuming none. In–Zn and In–Ga–Zn oxides read 0.45 to 0.75, and no oxide of Hf or Zr could be checked. Other temperatures are nearly unchecked, and the cold values can be much lower still, as Si₃N₄'s was at 100 K.", "at_300_k_w_per_m_k": 0.907, "along_x_y_and_z_at_300_k_w_per_m_k": [0.9, 0.859, 0.962], "by_temperature_w_per_m_k": {"100 K": 0.419, "150 K": 0.602, "200 K": 0.74, "250 K": 0.838, "300 K": 0.907, "400 K": 0.991, "500 K": 1.04, "600 K": 1.06}}, "dielectric_response": {"method": "Perturbation theory in r²SCAN+rVV10 by our DFT code, on a shifted 2×2×2 mesh, with the ions' part from the harmonic modes at Γ. One soft mode can dominate that part in a cell.", "known_error": "These weren't themselves checked against measurements. In 356 oxide cells both constants were a median 2% above those of a method in VASP, whose static constant erred by about 25% against measured oxides. That one was 1.6 to 1.8 times too high for five of nine films with much La or Zr, and only 0.4 to 0.6 of the four highest measured constants, those of Nb₂O₅, SrTa₂O₆, LaLuO₃ and a bismuth borate.", "electronic_dielectric_constant": 4.03, "static_dielectric_constant": 20.4, "mean_born_charges_e": {"Hf": 4.84, "La": 4.22, "Mg": 2.09, "O": -2.35}}, "run_times": ["r²SCAN+rVV10 relaxation, perturbation theory with a field and Allen–Feldman sums in our DFT code (100 atoms): 740 s on 16 vCPUs (AMD EPYC)."]}